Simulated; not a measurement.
{"formula": "Ga2AsSe4", "space_group": "P4/nnc", "property": "relaxed structure and formation energy", "method": {"name": "r²SCAN+rVV10", "program": "dft"}, "notes": ["A learned potential took the relaxation's first steps, and DFT finished it. No distortion of lower symmetry was looked for, except any that an order of spins or orbitals brings, so the crystal may be unstable against one.", "The hull is built from a list of measured and predicted phases of these elements, in the same method. Most of those were relaxed by a learned potential and then loosely by DFT, which in a few left the potential's cell as it was.", "A label such as Ga1 counts that element's sites, in the structure's order.", "The formation energy is relative to α-Ga, grey As and trigonal Se.", "Our list of phases has no other structure of this formula, so none was compared.", "The gap in r²SCAN+rVV10 is typically 20 to 30% too narrow, by our tests."], "structure": {"origin_choice": 2, "cell": {"a": 7.45, "c": 12.554}, "sites": [["Ga", "4c", 0.25, 0.75, 0.75], ["Ga", "4d", 0.25, 0.75, 0], ["As", "4e", 0.25, 0.25, 0.1425], ["Se", "16k", 0.0743, 0.5757, 0.6264]], "relaxed_in": "r²SCAN+rVV10", "before_relaxation": {"source": "a guess, made by putting other elements into another crystal's structure, and relaxing or resizing it with learned potentials", "space_group": "P4/nnc", "origin_choice": 2, "cell": {"a": 7.579, "c": 12.596}, "sites": [["Ga", "4c", 0.25, 0.75, 0.75], ["Ga", "4d", 0.25, 0.75, 0], ["As", "4e", 0.25, 0.25, 0.1429], ["Se", "16k", 0.0731, 0.582, 0.6265]]}}, "values": {"formation_energy_eV_per_atom": -0.486, "energy_above_hull_meV_per_atom": 43, "cohesive_energy_eV_per_atom": 3.33, "band_gap_eV": 1.75, "gap_is_direct": false, "least_direct_gap_eV": 1.83, "density_g_per_cm3": 5.06, "volume_Å3_per_atom": 24.88, "magnetic_order": "none", "dimensions_of_bonding": 3, "is_polar": false, "nearest_neighbours_Å": {"Ga–Se": 2.41, "As–As": 2.7}, "neighbours": {"Ga1": "4 Se at 2.41 Å [GaSe₄ tetrahedron, angles 100 to 115°]", "Ga2": "4 Se at 2.43 Å [GaSe₄ tetrahedron, angles 99 to 115°]", "As": "1 As at 2.70 Å and 4 Se at 2.75 Å", "Se": "2 Ga at 2.41 and 2.43 Å (81° apart) and 1 As at 2.75 Å"}, "shortest_distances_of_other_pairs_Å": {"Ga–Ga": 3.14}, "lowest_mixture_of_other_formulas": [{"formula": "Ga2Se3", "space_group": "Cc", "share_of_atoms": 0.714, "formation_energy_eV_per_atom": -0.694, "structure_is_from": "the Materials Project"}, {"formula": "As2Se3", "space_group": "P2_1/c", "share_of_atoms": 0.238, "formation_energy_eV_per_atom": -0.137, "structure_is_from": "the Materials Project"}, {"formula": "As", "share_of_atoms": 0.048}], "energy_above_that_mixture_meV_per_atom": 43}, "notes_on_the_results": {"notes": ["Through its 4 Se, each Ga shares edges with 2 Ga, and corners with 4 As. Through its 4 Se, As shares corners with 8 Ga.", "The relaxed crystal is itself among the listed phases, one built by analogy with a form of BiGa₂Se₄.", "No moments survive from a start with parallel spins.", "The band gap is indirect, from M to a point near k = (0.18, 0.18, 0). The least direct gap lies at A. Here k is in the reciprocal axes of the conventional cell."], "on_the_method": {"known_error": "On compounds with a large volume per atom in our tests, it missed measured formation enthalpies by 0.06 eV per atom and volumes by 1.7% on average. Its competing phases and elements may have used any of our builds. Put on one zero, their energies agreed within 0.13 meV per atom in nine of ten, but about one magnetic run in fifty ended in another state."}}, "run_times": {"relaxation_and_ground_state": ["The learned potential PET-MAD, first guess at the structure, which DFT may not use (28 atoms): 12 s on 4 vCPUs (AMD EPYC).", "r²SCAN+rVV10 single point, 2 runs (28 atoms): 15 s (18 k-points, spin-polarised) and 15 s (75 k-points) on 16 vCPUs (AMD EPYC).", "r²SCAN+rVV10 relaxation (28 atoms, 18 k-points, 6 steps): 17 s on 16 vCPUs (AMD EPYC).", "r²SCAN+rVV10 single point with band energies, 2 runs (28 atoms, 18 k-points): 15 s (bands at 19 k-points) and 18 s (bands at 24 k-points) on 16 vCPUs (AMD EPYC).", "Together these used 22 vCPU-minutes."]}}